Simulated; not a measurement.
{"formula": "FePt", "space_group": "P4/mmm", "property": "sound speeds, the Debye temperature, and rough estimates of the thermal conductivity", "method": {"name": "Christoffel's equation for sound, starting from the crystal as relaxed in LAK", "program": "VASP 6.6.1", "run_in": "LAK", "by_quantity": ["Debye temperature, longitudinal speed of sound, transverse speed of sound: LAK, from the elastic constants"], "in_general": "The elastic constants, from strained cells in the ground state's own method, give the speeds and the Debye temperature. Cahill's model gives the conductivity of a glass, and Slack's formula a rough one for the crystal, with no scattering calculated and the anharmonicity guessed from Poisson's ratio. In our test on 51 measured crystals, with r²SCAN's elastic constants, Slack's was typically off by a factor of 2.6, either way. The ground state's own program gives the stresses. Our own scripts fit the elastic constants to them, and apply the published formulas."}, "structure": {"cell": {"a": 2.783, "c": 3.765}, "sites": [["Fe", "1a", 0, 0, 0], ["Pt", "1d", 0.5, 0.5, 0.5]], "relaxed_in": "LAK", "starting_structure": "a measured one from the Crystallography Open Database"}, "values": {"longitudinal_sound_speed_of_a_polycrystal_in_km/s": 4.47, "shear_sound_speed_of_a_polycrystal_in_km/s": 2.33, "Debye_mean_of_the_sound_speeds_in_km/s": 2.59, "highest_sound_speed_in_any_direction_in_km/s": 4.71, "lowest_sound_speed_in_any_direction_in_km/s": 1.77, "acoustic_impedance_of_a_polycrystal_in_MRayl": 63.9, "Debye_temperature_from_the_elastic_constants_in_K": 316, "least_lattice_thermal_conductivity_at_300_K_by_Cahill's_model_in_W/(m_K)": 0.78, "lattice_thermal_conductivity_at_300_K_by_Slack's_formula_in_W/(m_K)": null}, "notes_on_the_results": {"notes": ["Sound, from the elastic constants by VASP's LAK: in a polycrystal 4.47 km/s lengthwise and 2.33 in shear, from a bulk modulus of 183 GPa, a shear modulus of 77.3 GPa and a density of 14.29 g/cm³. Its acoustic impedance is 63.9 MRayl.", "The three waves' speeds in km/s are 4.71, 2.45 and 1.77 along a; 4.50, 2.45 and 2.45 along c. Over all directions they range from 1.77 to 4.71.", "Debye temperature: 316 K, from a mean speed of 2.59 km/s, which is over the single crystal's directions and weights the slowest waves most.", "Cahill's model gives 0.78 W/(m K) at 300 K for the conductivity that its lattice would have as a glass, which is roughly the least that it could have.", "In LAK it is a metal, whose electrons carry and scatter heat, so Slack's estimate is left out."]}, "run_times": {"this_calculation": ["The learned potential PET-OMat, finite-difference Hessian to precondition DFT's relaxation, 5 runs (2 atoms): 1 s each on 4 vCPUs (AMD EPYC), summing to 5 s.", "VASP, LAK relaxation in a fixed cell for the elastic constants, 5 runs (2 atoms, 18,502 k-points, spin-polarised, 1 step): 6.4 to 68 min each on 32 vCPUs (AMD EPYC), summing to 2.6 h.", "Together these used 82 vCPU-hours."]}}